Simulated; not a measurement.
{"formula": "HoAlTeO6", "space_group": "P-31c", "property": "refractive index and optical absorption", "method": {"name": "r²SCAN by independent particles, moved to HSE06's gap, without excitons, local fields, phonons or spin–orbit coupling", "program": "our DFT code", "known_error": "We have no test with 4f electrons held in the core, and in our tests on 54 other crystals with direct gaps over 1.2 eV, it missed the refractive index measured below the gap by 3% on average."}, "notes": ["If p, d or f levels of Te form a band edge, spin–orbit coupling mixes them, which can brighten a weak or forbidden transition, though not one that parity forbids, and can shrink the spread between polarisations. The 4f electrons of Ho are held in the core, so every transition from or to them is missing, and the real crystal can absorb light below these onsets.", "The remaining notes are on the crystal's structure and ground state.", "Ho is calculated as trivalent, with its 4f electrons held in the core, so their moment and levels are left out. Its PAW file is pslibrary's, regenerated with an added f projector that was set by agreement with VASP.", "The gap in r²SCAN is usually too narrow, but the 4f levels that are left out, above all Pr's and Tb's, can really lie inside a wide gap, and make the real one narrower still.", "The ground state's values with spin–orbit coupling are our DFT code's without it, plus the changes that VASP finds in r²SCAN, since our DFT code can't add it with our PAW files that hold 4f electrons in the core."], "values": {"refractive_index_at_long_wavelengths": 1.83, "electronic_permittivity": 3.34, "refractive_index_at_589_nm": 1.85, "refractive_index_at_589_nm_by_polarisation": {"across c": 1.86, "along c": 1.83}, "birefringence_at_long_wavelengths": 0.035, "birefringence_at_589_nm": 0.037, "abbe_number": 54, "onset_of_direct_absorption_at_1_per_μm_eV": 5.9, "onset_above_band_gap_eV": 0.31, "onset_of_direct_absorption_at_10_per_μm_eV": 6.19, "direct_absorption_at_589_nm_per_μm": 0, "efficiency_of_an_ideal_solar_cell_0.5_μm_thick_by_direct_absorption_percent": 0.0}, "structure": {"cell": {"a": 5.01, "c": 9.716}, "sites": [["Ho", "2b", 0, 0, 0], ["Al", "2c", "1/3", "2/3", 0.25], ["Te", "2d", "2/3", "1/3", 0.25], ["O", "12i", 0.002, 0.3653, 0.1414]], "relaxed_in": "r²SCAN", "starting_structure": "a calculated one from the Alexandria database"}, "ground_state": {"method": "r²SCAN", "program": "our DFT code", "energy_above_hull_meV_per_atom": 0, "magnetic_order_without_4f_moments": "none"}, "notes_on_the_results": {"notes": ["Every transition is moved up by 1.19 eV, which makes the least direct gap 5.70 eV, as in HSE06. The band gap in HSE06 is 5.58 eV, and without phonons nothing is absorbed between the two.", "The transition across r²SCAN's least direct gap, at Γ, is forbidden or nearly so: its Kane energy 2|p|²/m is under 0.01 eV. The first transition at that point whose mean Kane energy is 1 eV or more lies 0.18 eV higher.", "Some polarisation reaches 1 per μm at 5.87 eV, and at 6.03 eV all of them do, a spread of 0.16 eV. By axis, it is first reached at 6.03 eV across c and 5.87 eV along c.", "Up to 13 eV, the mean ε₂, smoothed by 0.1 eV, has peaks of 2.3 at 7.0 eV and 6.8 at 11.1 eV.", "The onsets share the error of HSE06's gap. In our tests on crystals other than halides to which it gave 4 to 6 eV, HSE06 missed 14 measured band gaps by 0.4 eV on average, nearly always too narrow, and 28 edges of absorption by as much, either way."]}, "run_times": {"this_property": ["Our DFT code, HSE06 single point with band energies (18 atoms, 32 k-points, bands at 1 k-point): 29 s on 16 vCPUs (Intel Xeon).", "Our DFT code, r²SCAN single point with independent-particle optics (18 atoms, 108 k-points, 125 bands, k·p interpolation between the k-points): 78 s on 4 vCPUs (Intel Xeon).", "Our DFT code, r²SCAN single point with independent-particle optics (18 atoms, 108 k-points, 1 k-point for the optics, 42 empty bands): 17 s on 4 vCPUs (Intel Xeon).", "Together these used 14 vCPU-minutes."]}}